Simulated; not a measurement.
{"formula": "K3Pr2AcS6", "space_group": "C2/m", "property": "band gap", "method": {"name": "HSE06, without phonons or spin–orbit coupling, but for the values that name the coupling", "program": "our DFT code", "known_error": "In our tests on six semiconductors with 4f electrons in the core, HSE06's gap was narrower than the measured one, mostly an edge of absorption, by 0.35 eV on average and by up to 0.6."}, "notes": ["Real 4f levels can lie within the gap, and absorb light below it.", "Coordinates of k are in the reciprocal axes of the conventional cell.", "The remaining notes are on the crystal's structure and ground state.", "Pr is calculated as trivalent, with its 4f electrons held in the core, so their moment and levels are left out. Its PAW file is pslibrary's, regenerated with an added f projector that was set by agreement with VASP.", "The ground state's values with spin–orbit coupling are our DFT code's without it, plus the changes that VASP finds in r²SCAN, since our DFT code can't add it with our PAW files that hold 4f electrons in the core."], "values": {"band_gap_eV": 3.34, "gap_type": "indirect", "valence_top_at": "Γ", "conduction_bottom_at": "zone-boundary point k = (0, 1, 0)", "least_direct_gap_eV": 3.55, "least_direct_gap_at": "zone-boundary point k = (0, 1, 0)", "band_gap_with_spin_orbit_eV": 3.28, "least_direct_gap_with_spin_orbit_eV": 3.51}, "structure": {"cell": {"a": 7.405, "b": 12.826, "c": 7.698, "beta": 108.72}, "sites": [["K", "2a", 0, 0, 0], ["K", "4g", 0, 0.3338, 0], ["Pr", "4h", 0, 0.1667, 0.5], ["Ac", "2d", 0, 0.5, 0.5], ["S", "4i", 0.2289, 0, 0.7146], ["S", "8j", 0.2428, 0.3287, 0.7142]], "relaxed_in": "r²SCAN+rVV10", "starting_structure": "a calculated one from the Alexandria database"}, "ground_state": {"method": "r²SCAN+rVV10", "program": "our DFT code", "energy_above_hull_meV_per_atom": 4, "band_gap_eV": 2.75, "band_gap_with_spin_orbit_eV": 2.68, "magnetic_order_without_4f_moments": "none"}, "notes_on_the_results": {"notes": ["The gap with spin–orbit coupling is HSE06's, less the 0.06 eV that the coupling takes from the gap in VASP's r²SCAN on this structure. That is only an estimate. The least direct gap with it is estimated in the same way. The coupling can't be added in our DFT code, since our PAW files with 4f electrons in the core are only scalar-relativistic."]}, "run_times": {"this_property": ["Our DFT code, HSE06 single point with band energies (12 atoms, 3×3×3 k-mesh, bands at 5 k-points): 4.9 min on 16 vCPUs (Intel Xeon)."]}}